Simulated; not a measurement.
{"formula": "Sc4In2O9", "space_group": "P-3c1", "property": "point defect", "of": {"defect": "N on O's site", "site": ["O", "6f", 0.3069, 0, 0.25]}, "method": {"name": "r²SCAN supercell at one k-point, searched from several starting structures in PBEsol, relaxed in VASP, given its energies by single points in our DFT code, corrected for its size, and set against HSE06's band edges", "program": "VASP 6.6.1 for the supercells' structures, with our DFT code for their energies, our DFT code for the band edges and the permittivity, and pydefect 0.10.1 for the correction", "known_error": "Twenty-four acceptors' levels were 0.26 eV from measured ones on average, and mostly too deep; formation energies were 0.5 eV off for Schottky and Frenkel pairs, nearly all in halides, and a like calculation of neutral oxygen vacancies was 0.8 eV off. All those tests but the oxygen vacancies' had VASP's energies for the supercells, and not our DFT code's. The cells weren't relaxed again in our DFT code, which would usually change the energies only slightly. A capture's relaxation and emission peak are more sensitive to that."}, "notes": ["No charge more positive than +3 was calculated, though it may reach one, so a level may be missing, and the formation energy too high. Only the nearest neighbours are listed, so longer bonds may be left out. HSE06 often makes so wide a gap too narrow, by a few tenths of an eV or, in the widest, by over 2 eV, so levels may lie further from one edge or both than is given, and one just inside the true gap may be missed. The edges' error also passes into the formation energies of charged states, and of those with a shallow or localised carrier.", "The remaining notes are on the crystal's structure and ground state.", "The gap in r²SCAN is typically 20 to 30% too narrow, by our tests."], "caution": "Some of these results are doubtful; see the notes after them.", "values": {"host_band_gap_eV": 5.43, "stable_charges": null, "transition_levels": [{"charges": "+3/+2", "above_valence_band_eV": null, "below_conduction_band_eV": null}, {"charges": "+2/0", "above_valence_band_eV": null, "below_conduction_band_eV": null}, {"charges": "0/-1", "above_valence_band_eV": 2.19, "below_conduction_band_eV": 3.24}], "formation_energy_with_fermi_level_at_valence_band_top_eV": {"+3": null, "+2": null, "+1": null, "0": 3.37, "-1": 5.55}, "formation_energy_with_fermi_level_in_mid_gap_eV": 2.84, "growth_for_these_energies": {"favours_the_defect": "most", "chemical_potentials_from_elements_at_0_K_eV": {"N": -1.03, "O": -3.07}, "in_equilibrium_with": ["the phases into which the crystal would decompose, in its place", "N₂ gas at 1000 K and 1 bar", "solid In₂O₃ from the Materials Project", "solid InO from Alexandria"]}, "unpaired_electrons": {"+3": null, "+2": null, "0": 1, "-1": 0}, "capture_of_a_carrier": {"charge_before": 0, "captures": "electron", "zero_phonon_line_eV": 3.24, "relaxation_energy_eV": 0.95, "mean_phonon_energy_meV": 59, "huang_rhys_factor": 16.1, "classical_barrier_to_nonradiative_capture_eV": 1.38, "emission_peak_if_radiative_eV": 2.29, "emission_width_at_300_K_eV": 0.62}}, "structure": {"cell": {"a": 5.382, "c": 14.412}, "sites": [["Sc", "4d", "1/3", "2/3", 0.022], ["Sc", "4d", "1/3", "2/3", 0.3116], ["In", "4c", 0, 0, 0.1426], ["O", "6f", 0.3069, 0, 0.25], ["O", "12g", 0.0339, 0.3764, 0.9177]], "relaxed_in": "r²SCAN", "starting_structure": "a calculated one from the Alexandria database"}, "ground_state": {"method": "r²SCAN", "program": "our DFT code", "energy_above_hull_meV_per_atom": 45, "magnetic_order": "none"}, "notes_on_the_results": {"notes": ["Charges from +3 to −1 were calculated, in a supercell of 120 atoms whose images lie 10.8 Å apart. There, at one mean-value k-point, away from Γ, VASP relaxed 20 defect structures with PBEsol, and then, with r²SCAN, the best at each charge that the defect held. A relaxation stops, often at its first step in the second functional, once it is predicted to gain under 4 meV more in the first or 8 meV in the second, and that gain is counted. One that runs out of steps may have up to 50 meV left. The size correction (after Kumagai and Oba) uses a static permittivity of 15.8 to 17.3 by axis. Of two sites it is on the one that is lowest at a charge of −1, by 0.08 eV in PBEsol. Its other charges were started only there, and on another site its levels may differ.", "Aligned by the mean electrostatic potential, HSE06's valence-band top lies 0.68 eV below r²SCAN's, and its conduction-band bottom 0.30 eV above r²SCAN's, whose gap is 4.44 eV with the supercell's settings. Unless it is said below, a deep level stays put while those edges move, so its depth changes by that edge's shift.", "The formation energies and levels are from single points in our DFT code with r²SCAN, at the same k-point, on the structures that VASP relaxed: the perfect cell's and the defect's at charges of +3, +2, +1, 0 and −1. The elements' energies are our DFT code's too, as the chemical potentials are. The structures, the spins, the orbitals that decide which states count and the relaxation that follows a capture are VASP's. So are r²SCAN's own gap and band edges above, and the energy by which the perfect crystal traps a carrier, which therefore compares only roughly with the energies here.", "At a charge of −1, it has 2 Sc at 2.04 Å and 2 In at 2.19 Å, where O had 2 Sc at 2.07 Å and 2 In at 2.26 Å. At a charge of 0, with one unpaired electron and 78% of the atoms' spin on one N, it has 2 Sc at 2.14 Å and 2 In at 2.27 Å, where O had 2 Sc at 2.07 Å and 2 In at 2.26 Å. At a charge of +2, with one unpaired electron and 68% of the atoms' spin on one N, it has 1 O at 1.41 Å and 2 Sc at 2.17 to 2.25 Å, where O had 2 Sc at 2.07 Å and 2 In at 2.26 Å (of which 2 In are now 2.55 to 3.53 Å away), and lies 1.2 Å off the site. At a charge of +3, it has 2 O at 1.47 Å, where O had 2 Sc at 2.07 Å and 2 In at 2.26 Å (of which 2 Sc are now 2.35 to 2.45 Å away and 2 In are now 3.29 to 4.29 Å away), and lies 1.9 Å off the site.", "These energies put the crystal 45 meV per atom above its competing phases of other formulas, so it is taken as level with them, which narrows the chemical potentials' range or fixes them.", "At a charge of 0 the defect can capture an electron from the conduction-band bottom, which frees 3.24 eV. The atoms then move, by 1.8 amu^½ Å in mass-weighted distance, and give 0.95 eV to phonons, so the emission peaks at 2.29 eV. Of that relaxation, 0.27 eV is the correction for the cell's size, mostly for the ions' polarisation beyond it. The motion and its forces are only those within the cell. By the forces that set off that motion, the phonons' mean energy is 59 meV, and so the Huang–Rhys factor is 16. That makes the band 0.56 eV wide at half its height in the cold, and 0.62 eV at 300 K. The two states' parabolas cross 1.4 eV up, which is the classical barrier to capture without light. Any error in HSE06's gap passes into these energies. Stiff modes rule the phonons' mean energy, so the Huang–Rhys factor is a lower bound. The electron is taken from its band's edge, though by this method it first traps itself in this crystal, by perhaps 0.29 eV, which would lower the zero-phonon line by as much. In our tests in GaN, this method's emission peaks were 0.15 to 0.9 eV too low.", "N₂ and O₂ are taken as no richer than at 1000 K and 1 bar, and all else is at 0 K. With the Fermi level near enough to the valence-band top its energy is below zero, so it would form until it had pushed the Fermi level back.", "With two or more holes, this defect may have a lower structure than the search found, since the atoms around it can then bond or move in more ways than were tried. So the values that this is likeliest to change aren't given, and the others are for the structures that were found."]}, "run_times": {"this_property": ["Our DFT code, r²SCAN single point, 7 runs: from 14 s (30 atoms, 36 k-points) to 4.3 min (120 atoms, 1 k-point, spin-polarised, charged cell) on 4 vCPUs (Intel Xeon), summing to 14 min.", "Our DFT code, HSE06 single point (30 atoms, 36 k-points): 87 s on 16 vCPUs (AMD EPYC).", "Our DFT code, r²SCAN single point with band energies (30 atoms, 72 k-points, bands at 4 k-points): 19 s on 4 vCPUs (AMD EPYC).", "Our DFT code, r²SCAN DFPT Γ-point phonons, permittivity and Born charges with their ground state (30 atoms, 36 k-points, further k-points of its own for the field's response): 64 s on 16 vCPUs (AMD EPYC).", "pydefect, finite-size charge corrections, 24 runs: 2 to 4 s each on 4 vCPUs, summing to 60 s.", "Its runs, timed or not, include those on the perfect crystal, and any on an element, but not those behind its hull of competing phases."]}}